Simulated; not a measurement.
{"formula": "ZnGa4Bi", "space_group": "C2/m", "property": "orbital make-up of the electronic states", "method": {"name": "r²SCAN, with Löwdin's projections of the states", "program": "our DFT code", "known_error": "In our tests on 61 crystals, our DFT code and VASP agreed within 0.05 eV on a centre and 1 point on a share nine times in ten, but another choice of orbitals often changes a share by 10 to 60% of itself, and typically moves a centre by 0.1 eV, or by 0.3 for an early metal's d and 0.7 for a metal's p."}, "notes": ["Our DFT code projects the states on free atoms' orbitals, made orthogonal by Löwdin's method, and our own script averages over energy, so counts and shares are approximate.", "A shell's centre is the mean energy of the middle 80% of its filled states, over all its element's atoms, and its marks are the means around their 10% and 90% points. Its count includes its share of the bonds, so a formally empty shell has one too.", "In our tests against measurement (in arXiv:1505.05245 and arXiv:2007.11150), r²SCAN put the d states of Zn and Cd 1.6 to 3.2 eV too high.", "Energies are from the Fermi level, and states are counted down to −17 eV. A shell may have gaps between its marks, so its centre is a mean and needn't be a level. Weight in a distant band can pull a mark far out, and the centre too.", "Densities of states are of both spins, and are converged to about 5%, except beside narrow peaks and in dips. Those at the Fermi level are averaged over about 0.1 eV, so beside a steep edge they take in its tail.", "The rest of the states lies in shells that aren't named, such as most elements' outer s, or in no orbital, as between the atoms. Most metals' empty p shells aren't projected on, so their neighbours' counts and shares take in part of that weight.", "These states are calculated without spin–orbit coupling, which would split Bi 6p."], "caution": "The crystal's structure or ground state is in some doubt; see the notes after the results.", "structure": {"cell": {"a": 16.099, "b": 6.093, "c": 6.377, "beta": 124.01}, "sites": [["Zn", "4i", 0.0672, 0, 0.7904], ["Ga", "4g", 0, 0.2888, 0], ["Ga", "4i", 0.1573, 0, 0.2707], ["Ga", "8j", 0.0838, 0.2952, 0.496], ["Bi", "4i", 0.2503, 0, 0.7886]], "relaxed_in": "r²SCAN", "starting_structure": "a calculated one from the Alexandria database"}, "values": {"filled_shells": {"Zn 3d": {"electrons_per_atom": 9.9, "centre_eV": -7.79, "lower_mark_eV": -8.1, "upper_mark_eV": -7.4}, "Ga 4s": {"electrons_per_atom": 1.2, "centre_eV": -6.02, "lower_mark_eV": -10.0, "upper_mark_eV": -1.8}, "Ga 4p": {"electrons_per_atom": 2.1, "centre_eV": null, "lower_mark_eV": null, "upper_mark_eV": -0.7}, "Bi 6s": {"electrons_per_atom": 1.8, "centre_eV": -10.55, "lower_mark_eV": -12.1, "upper_mark_eV": -4.5}, "Bi 6p": {"electrons_per_atom": 3.0, "centre_eV": -2.72, "lower_mark_eV": -6.4, "upper_mark_eV": -0.7}}, "states_at_the_fermi_level_per_eV_per_atom": 0.2, "mean_states_per_eV_per_atom_in_ranges_from_the_fermi_level": {"−1.5 to 0 eV": 0.4, "−0.3 to 0 eV": 0.29, "0 to 0.3 eV": 0.16, "0 to 1.5 eV": 0.32}, "shares_at_the_fermi_level_percent": {"Ga 4p": 59, "Bi 6p": 20, "Ga 4s": 13, "Bi 6s": 1, "Zn 3d": 1, "the rest": 5}, "states_at_the_fermi_level_per_eV_per_atom_of_its_element": {"Zn 3d": 0.009, "Ga 4s": 0.039, "Ga 4p": 0.18, "Bi 6s": 0.017, "Bi 6p": 0.24}}, "ground_state": {"method": "r²SCAN", "program": "our DFT code", "energy_above_hull_meV_per_atom": 119, "magnetic_order": "none"}, "notes_on_the_results": {"notes": ["Part of Ga 4p lies far down, among the s bands, which pull its lower mark down to −9.5 eV, and can pull its centre too, which comes out at −3.75 eV, so neither is given as a value.", "Within 1.5 eV of the Fermi level the density of states, per eV and atom and averaged over about 0.1 eV, is highest (0.47) at +1.45 eV. Within 1.5 eV of the Fermi level it is lowest (0.15) at +0.15 eV.", "The remaining notes are on the crystal's structure and ground state.", "The crystal's relaxation moved far from the starting structure."]}, "run_times": {"this_property": ["Our DFT code, r²SCAN single point with density of states (12 atoms, 294 k-points, 1,584-point k-mesh for the density of states): 50 s on 16 vCPUs (AMD EPYC)."]}}